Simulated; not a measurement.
{"formula": "CdF2·2H2O", "space_group": "C2/m", "property": "band gap", "method": {"name": "HSE06, without phonons or spin–orbit coupling, but for the values that name the coupling", "program": "dft", "known_error": "In our tests on crystals other than halides to which it gave 4 to 6 eV, HSE06 missed 14 measured band gaps by 0.4 eV on average, nearly always too narrow, and 28 edges of absorption by as much, either way."}, "notes": ["Coordinates of k are in the reciprocal axes of the conventional cell."], "structure": {"cell": {"a": 6.438, "b": 8.009, "c": 3.409, "beta": 102.49}, "sites": [["Cd", "2a", 0, 0, 0], ["O", "4g", 0, 0.2773, 0], ["H", "8j", 0.0995, 0.3495, 0.1828], ["F", "4i", 0.2354, 0, 0.5895]], "relaxed_in": "r²SCAN+rVV10", "starting_structure": "a calculated one, made by putting other elements into a structure from the Materials Project or the Crystallography Open Database and relaxing it with the learned potential PET-OMat"}, "values": {"band_gap_eV": 5.9, "gap_type": "indirect", "valence_top_at": "zone-boundary point k = (0, 1, 0)", "conduction_bottom_at": "Γ", "least_direct_gap_eV": 6.06, "least_direct_gap_at": "Γ", "band_gap_with_spin_orbit_eV": 5.9}, "ground_state": {"method": "r²SCAN+rVV10", "program": "dft", "energy_above_hull_meV_per_atom": 19, "band_gap_eV": 4.46, "magnetic_order": "none"}, "notes_on_the_results": {"notes": ["Spin–orbit coupling doesn't change the gap in r²SCAN on this structure, and so is taken not to change HSE06's."]}, "run_times": {"this_property": ["HSE06 single point with band energies (9 atoms, 75 k-points, bands at 3 k-points): 4 s on 16 vCPUs (AMD EPYC).", "r²SCAN single point, 2 runs (9 atoms): 4 s (120 k-points) and 7 s (480 k-points) on 4 vCPUs (Intel Xeon).", "r²SCAN single point with band energies, 2 runs (9 atoms, 120 k-points): 6 s (bands at 10 k-points) and 11 s (bands at 195 k-points) on 4 vCPUs (Intel Xeon).", "r²SCAN+SOC single point with band energies (9 atoms, 120 k-points, with a search for the band edges over many further k-points): 3 s on 16 vCPUs (AMD EPYC).", "Together these used 3.7 vCPU-minutes.", "Of these, the runs added for a study of the band edges with spin–orbit coupling (methods run: r²SCAN, r²SCAN+SOC) used 2.7 vCPU-minutes.", "A calculation may also rest on runs that weren't added for it."]}}